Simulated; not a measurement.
{"title": "The residual resistivity of W (bcc) with Cu on sites of W, 3.0 for each 100 of all its sites", "composition, at.%": {"W": 97.0, "Cu": 3.0}, "the perfect crystal": "W (bcc), Im-3m (229)", "series": ["The residual resistivity of W (bcc) with Cu on sites of W", "The residual resistivity of W (bcc) with defects, about 3 for each 100 of all the crystal's sites", "The residual resistivity of metals with Cu on sites of the host, about 3 for each 100 of all the crystal's sites"], "method": "The Kubo–Greenwood formula, summed by our own script on the levels and velocities of plane-wave PAW DFT in VASP 6.6.1, in r²SCAN, PBEsol and LDA, all on structures that PBEsol relaxed at 400 eV on 2×2×2 k-points. Each method has one self-consistent run on each cell, on 8 other inequivalent k-points, at 400 eV, with a Gaussian smearing of 0.1 eV and the PBE PAW datasets Cu and W. The runs have no spin, and no moments were tried. A periodic cell conducts perfectly by itself, so each one's conductivity, as a mean over directions, was summed with an added scattering rate η of 0.1 to 0.5 eV (a Lorentzian's half width), and fitted to 1/(ρ + aη) + cη. The result is the cells' mean ρ, and the extrapolation is our own. The atoms are at rest, so it leaves out phonons, as well as grain boundaries, surfaces, spin–orbit coupling and localisation beyond the cell.", "structures found by": "Three supercells of different shapes each had 200 W sites. In each, 6 random W atoms were replaced by Cu. Each cell was shaken and relaxed on the learned potential PET-MAD, and PBEsol then relaxed its atoms and its cell. The disorder is frozen in, and wasn't annealed. We didn't calculate whether the crystal would hold so much, or would hold it in this form, so a real film may instead have other defects, clusters or a second phase.", "our tests": "We compared about 680 of our results with about 3 defects for each 100 sites, in PBEsol, with the dilute limit by another method and program, which they needn't match exactly. In hosts with ample carriers, about 530 defects with no spin gave a median of 0.99 times that limit, with four fifths between 0.78 and 1.22 times, and all between 0.3 and 2.5. Another 70 weak scatterers, whose limit is under 5 µΩ·cm, gave 0.8 to 2.3 times, and 34 that were run with spin 0.2 to 1.9. In semimetals and other hosts with few carriers, 46 gave 0.1 to 3.3 times. That leaves out the cases that we call unresolved and ten whose guests lay in another place, and no larger amount was compared. The functionals share these errors, so their spread is no bound on them.", "lab check": "This method narrowly passed its lab check on crystals. r²SCAN (or PBEsol, for three with moments) was off by a factor of 1.32 on average, where our limit for passing is 1.35, against the measured residual resistivities of 21 crystals with 2 to 26% of vacancies or solutes. It gave 0.6 to 1.3 times the measured value, but 3.5 times for one nitride whose perfect crystal is unstable. It put in the right order all ten pairs that differ only in amount, and whose measured values differ by over 20%. None had interstitials or exchanged atoms, and none was of NiAl, TiN, Ru, Mo, Rh or Ir.", "doubts": ["Spin–orbit coupling, which these values lack, raised the resistivity of a lone defect of their sort by 17% in our other runs."], "results": {"r²SCAN": {"the residual resistivity, in µΩ·cm": 23.5, "the same from each cell alone, µΩ·cm": [22.1, 23.5, 25.0], "the same from η of 0.2 to 0.6 eV, µΩ·cm": 27.7, "the same for the perfect crystal, which should give zero, µΩ·cm": 0.1, "states at the Fermi level, per eV and atom": 0.44, "the perfect crystal's states there": 0.4}, "PBEsol": {"the residual resistivity, in µΩ·cm": 22.9, "the same from each cell alone, µΩ·cm": [21.3, 23.0, 24.5], "the same from η of 0.2 to 0.6 eV, µΩ·cm": 26.3, "the same for the perfect crystal, which should give zero, µΩ·cm": 0.1, "states at the Fermi level, per eV and atom": 0.48, "the perfect crystal's states there": 0.44}, "LDA": {"the residual resistivity, in µΩ·cm": 22.1, "the same from each cell alone, µΩ·cm": [20.7, 19.8, 25.8], "the same from η of 0.2 to 0.6 eV, µΩ·cm": 25.1, "the same for the perfect crystal, which should give zero, µΩ·cm": 0.1, "states at the Fermi level, per eV and atom": 0.48, "the perfect crystal's states there": 0.45}}, "the methods' range, as % of their mean": 6, "the resistivity over the number of defects for each 100 of all the sites, µΩ·cm": {"r²SCAN": 7.8, "PBEsol": 7.6, "LDA": 7.4}, "each element's rough share of the states at the Fermi level within the atoms' spheres, in r²SCAN, %": {"W": 97, "Cu": 3}, "the relaxed cells, in PBEsol": {"density, g/cm³": 19.4, "the perfect crystal's density, g/cm³": 19.7, "swelling over the perfect crystal with as many sites, % by volume (unsure by 0.5 points or more)": -0.6, "the largest principal strain of any cell against the perfect crystal, at equal volumes, % (unsure by up to 2 points)": 0.1, "rms move of the atoms from their sites, Å": 0.02, "shortest and typical distance from an atom of the first element to the nearest of the second, Å": {"Cu–Cu": [2.59, 5.35], "Cu–W": [2.67, 2.71], "W–W": [2.67, 2.71]}}, "the first cell": {"vectors, Å": [[-3.135, -6.275, -12.55], [3.136, -12.547, 6.273], [-14.117, -1.569, 4.708]], "atoms, Å": [["Cu", -7.85, -10.98, -4.72], ["Cu", -9.41, -15.68, -0.01], ["Cu", -4.71, -10.98, 1.57], ["Cu", -12.53, -6.26, 3.13], ["Cu", -9.38, -3.11, 3.11], ["Cu", -7.89, -1.61, 1.62], ["W", -9.42, -18.84, -3.13], ["W", -7.84, -17.28, -4.72], ["W", -6.28, -15.69, -6.27], ["W", -6.28, -18.84, -3.13], ["W", -4.72, -17.26, -4.7], ["W", -3.14, -15.69, -6.28], ["W", -1.57, -14.12, -7.84], ["W", -1.57, -17.26, -4.71], ["W", -14.12, -14.11, -4.71], ["W", -12.55, -12.54, -6.28], ["W", -14.12, -17.26, -1.57], ["W", -12.54, -15.69, -3.14], ["W", -10.98, -14.11, -4.71], ["W", -9.41, -12.56, -6.28], ["W", -7.84, -10.98, -7.8], ["W", -6.28, -9.41, -9.42], ["W", -4.71, -7.85, -10.98], ["W", -12.54, -18.82, 0.0], ["W", -10.98, -17.26, -1.57], ["W", -9.41, -15.69, -3.1], ["W", -7.85, -14.09, -4.71], ["W", -6.27, -12.56, -6.28], ["W", -4.71, -10.98, -7.84], ["W", -3.13, -9.41, -9.41], ["W", -7.85, -17.26, -1.58], ["W", -6.28, -15.69, -3.13], ["W", -4.71, -14.12, -4.71], ["W", -3.13, -12.55, -6.28], ["W", -1.57, -10.98, -7.86], ["W", -4.71, -17.25, -1.57], ["W", -3.14, -15.69, -3.14], ["W", -1.56, -14.12, -4.71], ["W", 0.0, -15.68, -3.14], ["W", -15.68, -9.41, -6.28], ["W", -14.1, -7.84, -7.86], ["W", -14.1, -10.98, -4.71], ["W", -12.54, -9.4, -6.32], ["W", -10.98, -7.84, -7.87], ["W", -14.12, -14.12, -1.57], ["W", -12.55, -12.55, -3.14], ["W", -10.94, -10.98, -4.71], ["W", -9.42, -9.41, -6.28], ["W", -7.85, -7.85, -7.84], ["W", -6.28, -6.28, -9.41], ["W", -12.51, -15.69, 0.0], ["W", -10.99, -14.11, -1.57], ["W", -9.41, -12.56, -3.13], ["W", -6.27, -9.41, -6.28], ["W", -4.71, -7.84, -7.85], ["W", -3.13, -6.28, -9.42], ["W", -10.98, -17.26, 1.57], ["W", -7.84, -14.11, -1.57], ["W", -6.27, -12.55, -3.14], ["W", -4.75, -10.98, -4.7], ["W", -3.14, -9.41, -6.27], ["W", -15.68, -9.41, -3.14], ["W", -7.84, -17.26, 1.57], ["W", -6.31, -15.69, 0.0], ["W", -4.71, -14.12, -1.56], ["W", -3.14, -12.55, -3.14], ["W", -1.58, -10.98, -4.71], ["W", -3.15, -15.69, 0.0], ["W", -1.57, -14.12, -1.57], ["W", 0.0, -12.55, -3.14], ["W", 0.0, -15.68, 0.0], ["W", -14.11, -7.85, -4.71], ["W", -12.54, -6.24, -6.27], ["W", -14.11, -10.98, -1.57], ["W", -12.55, -9.41, -3.15], ["W", -10.98, -7.85, -4.72], ["W", -9.41, -6.27, -6.27], ["W", -12.54, -12.55, 0.0], ["W", -10.98, -10.97, -1.57], ["W", -9.41, -9.4, -3.13], ["W", -7.85, -7.88, -4.71], ["W", -6.28, -6.27, -6.27], ["W", -4.71, -4.71, -7.84], ["W", -12.55, -15.68, 3.14], ["W", -10.98, -14.11, 1.57], ["W", -9.41, -12.58, 0.0], ["W", -7.84, -10.98, -1.61], ["W", -6.27, -9.41, -3.13], ["W", -4.71, -7.84, -4.71], ["W", -3.14, -6.28, -6.27], ["W", -9.41, -15.69, 3.1], ["W", -7.84, -14.11, 1.57], ["W", -6.28, -12.55, 0.0], ["W", -4.71, -10.98, -1.53], ["W", -3.14, -9.41, -3.14], ["W", -1.57, -7.84, -4.7], ["W", -6.27, -15.68, 3.14], ["W", -4.71, -14.08, 1.58], ["W", -3.13, -12.55, -0.01], ["W", -1.57, -10.98, -1.57], ["W", -14.11, -10.98, 1.57], ["W", -1.57, -14.11, 1.57], ["W", 0.0, -12.55, 0.0], ["W", 1.57, -14.11, 1.57], ["W", -15.68, -6.28, -3.14], ["W", -14.11, -7.84, -1.57], ["W", -12.54, -6.28, -3.13], ["W", -12.54, -9.41, 0.0], ["W", -10.98, -7.84, -1.57], ["W", -9.41, -6.27, -3.14], ["W", -7.84, -4.7, -4.71], ["W", -12.55, -12.54, 3.14], ["W", -10.96, -10.98, 1.57], ["W", -9.41, -9.43, 0.0], ["W", -7.85, -7.84, -1.56], ["W", -6.28, -6.27, -3.13], ["W", -4.71, -4.7, -4.7], ["W", -10.97, -14.12, 4.71], ["W", -9.41, -12.55, 3.14], ["W", -7.81, -10.98, 1.56], ["W", -6.28, -9.41, 0.0], ["W", -4.71, -7.84, -1.57], ["W", -3.14, -6.28, -3.13], ["W", -1.57, -4.71, -4.71], ["W", -9.41, -15.68, 6.27], ["W", -7.84, -14.12, 4.71], ["W", -6.28, -12.55, 3.14], ["W", -3.13, -9.4, -0.01], ["W", -1.57, -7.84, -1.57], ["W", -4.71, -14.12, 4.74], ["W", -3.14, -12.55, 3.15], ["W", -1.61, -10.98, 1.57], ["W", 0.0, -9.41, 0.0], ["W", -1.57, -14.12, 4.71], ["W", 0.0, -12.55, 3.14], ["W", 1.56, -10.98, 1.56], ["W", -14.11, -4.71, -1.57], ["W", -14.12, -7.84, 1.57], ["W", -12.55, -6.27, 0.04], ["W", -10.98, -4.7, -1.57], ["W", -12.55, -9.37, 3.14], ["W", -10.97, -7.85, 1.56], ["W", -9.41, -6.28, 0.0], ["W", -7.85, -4.7, -1.57], ["W", -6.28, -3.14, -3.13], ["W", -10.98, -10.98, 4.7], ["W", -9.41, -9.4, 3.14], ["W", -7.84, -7.84, 1.57], ["W", -6.27, -6.27, 0.0], ["W", -4.7, -4.71, -1.56], ["W", -3.14, -3.14, -3.13], ["W", -10.97, -14.12, 7.84], ["W", -9.41, -12.55, 6.27], ["W", -7.85, -10.98, 4.7], ["W", -6.28, -9.41, 3.15], ["W", -4.71, -7.88, 1.57], ["W", -3.14, -6.27, 0.0], ["W", -1.53, -4.7, -1.57], ["W", -7.82, -14.11, 7.84], ["W", -6.27, -12.55, 6.29], ["W", -4.71, -10.98, 4.67], ["W", -3.14, -9.41, 3.15], ["W", -1.57, -7.84, 1.57], ["W", 0.0, -6.28, 0.0], ["W", -3.14, -12.55, 6.28], ["W", -1.57, -10.98, 4.71], ["W", 0.0, -9.41, 3.13], ["W", 0.0, -12.55, 6.27], ["W", 1.57, -10.98, 4.7], ["W", -14.12, -4.7, 1.57], ["W", -10.97, -4.69, 1.55], ["W", -9.41, -3.14, 0.02], ["W", -12.55, -9.41, 6.27], ["W", -10.97, -7.84, 4.71], ["W", -9.45, -6.24, 3.14], ["W", -7.84, -4.69, 1.56], ["W", -6.29, -3.14, 0.01], ["W", -10.97, -10.98, 7.84], ["W", -9.4, -9.41, 6.27], ["W", -7.84, -7.84, 4.7], ["W", -6.29, -6.27, 3.13], ["W", -4.71, -4.71, 1.58], ["W", -3.14, -3.14, 0.0], ["W", -1.56, -1.57, -1.57], ["W", -9.41, -12.56, 9.41], ["W", -7.84, -10.98, 7.85], ["W", -6.27, -9.41, 6.29], ["W", -4.71, -7.84, 4.71], ["W", -3.15, -6.27, 3.13], ["W", -1.57, -4.71, 1.57], ["W", 0.0, -3.13, 0.0], ["W", -1.57, -7.84, 4.7], ["W", -0.01, -6.27, 3.14], ["W", -12.51, -3.18, 3.14], ["W", -12.55, -6.27, 6.23], ["W", -10.97, -4.7, 4.71], ["W", -7.84, -4.7, 4.7], ["W", -6.3, -3.14, 3.14], ["W", -4.74, -1.57, 1.57], ["W", -14.11, -1.57, 4.7]]}, "run_times": ["relaxations with the learned potential PET-MAD, and not DFT, 4 runs (200 atoms): 12 to 33 s each on 4 vCPUs (AMD EPYC, Intel Xeon).", "PBEsol relaxation, in VASP, 4 runs (200 atoms): 775 to 3,286 s each on 32 vCPUs (AMD EPYC).", "r²SCAN single point with optical matrix elements, in VASP, 6 runs (200 atoms): 2,029 to 5,893 s each on 32 vCPUs (AMD EPYC, Intel Xeon).", "PBEsol single point with optical matrix elements, in VASP, 6 runs (200 atoms): 1,462 to 5,548 s each on 32 vCPUs (AMD EPYC, Intel Xeon).", "LDA single point with optical matrix elements, in VASP, 6 runs (200 atoms): 1,051 to 5,984 s each on 32 vCPUs (AMD EPYC, Intel Xeon)."]}